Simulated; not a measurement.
{"material": "amorphous Zr₀.₆Si₀.₄O₂ on monolayer WS₂", "family": "amorphous insulators on monolayer channels", "design": {"channel": "WS2", "host": "Zr", "guest": "Si", "share": 0.4, "nitrogen": 0}, "what": "one periodic stack of amorphous Zr₀.₆Si₀.₄O₂ and monolayer WS₂, with two interfaces", "formula": "W12Zr24H8O84S24Si16", "method": "A stack is periodic, with one perfect trigonal prismatic sheet of 12 formula units between the two faces of a film of the insulator. The film was melted and quenched alone by the learned potential PET-MAD, with every mass set to 25 u, and four hydrogens on each face, which extra anions balance (two H₂O in an oxide). Restraints kept it within 21 Å, the anions apart, and each hydrogen on an anion near its face. That potential, with D3's dispersion, laid the sheet on the film and set the stack's height. Then r²SCAN+rVV10 relaxed its atoms for up to about eight steps at Γ, and r²SCAN at one other k-point lined up the sheet and the film's middle by the potentials at their atoms. The insulator's edges are medians over 6 cells of the glass alone, which PET-MAD quenched and r²SCAN relaxed. They are from PBE0 with 1/ε∞ of exact exchange, in one snapshot of PET-MAD's zero-point and 300 K vibrations. The sheet is cut from the 2H crystal, as r²SCAN+rVV10 relaxes that. Its edges are the free sheet's in HSE06, each moved as spin–orbit coupling moves r²SCAN's. The code is our DFT code, but for the crystal, the spin–orbit shifts and the glass's ε∞, which are VASP's.", "check_against_measurements": {"summary": "This method failed its check, against 20 barriers for holes by photoemission on MoS₂ and WS₂ of one or more layers. A change of insulator was 1.31 eV off (root mean square), where 0.5 was allowed and predicting no change gives 1.28. The values were 1.0 eV off, and the worst, one each of TiO₂ and ZnO, 2.5 eV. Three changes of channel on silica were 0.95 eV off, against 0.57. Six conduction edges by internal photoemission were from 0.4 eV too low to 1.4 eV too high. These figures are from before hydrogen was tethered to the anions in the melt. The channel's gap, which the barrier for electrons subtracts, is unchecked, as are the density, the permittivity and the bonds.", "properties": {}}, "caveats": ["The barriers rest on the dipoles of the film's faces, which the potential and the assumed amount of hydrogen set, and the standard errors leave that out. The potential feels no long-range field, and nothing keeps a film unpolarised. So a stack's barriers are for the film's middle, between faces whose own can differ by 2 eV. An insulator that is grown on a sheet may meet it quite differently, and its screening of the sheet's gap isn't included.", "A stack has a gap if r²SCAN gives it over 0.3 eV at its one k-point. The others are averaged in, and the mean is unsound if they are the majority.", "By our own rule, a cell is partly crystallised if its cations' strongest Bragg peak is over half a perfect crystal's. Glassy ones have 0.15 to 0.4 of it, and some lie between.", "The hybrid's gaps of these glasses can miss those of real films by about 2 eV either way. Silica's is 9.9 eV against a measured 8.9 (Afanas'ev and Stesmans, 2000).", "The quick quench leaves defects in some films, such as molecules of water, or silicon with under four anions."], "against_photoemission": "This very pair wasn't compared. In the check's ZrO₂ on monolayer WS₂, the barrier for holes is 0.57 eV below one group's measured value. This design may miss by another amount.", "this_stack": {"electron_barrier_ev": 1.705, "hole_barrier_ev": 2.933, "r2scan_gap_at_one_k_point_ev": 2.444}, "mean_of_all_stacks": {"electron_barrier_ev": 1.64, "hole_barrier_ev": 2.997, "percent_with_a_gap": 100.0}, "partly_crystallised": false, "strongest_bragg_peak_of_the_cations": 0.27, "closest_pair_across_without_hydrogen": {"atoms": "S–O", "angstrom": 2.86}, "hydrogens_on_no_anion": 0, "oxygens_with_two_or_more_hydrogens": 1, "silicons_with_under_four_anions": 0, "quench_ps": 14.1, "structure_from_learned_potential": {"lattice_angstrom": [[10.97, 0.0, 0.0], [-5.485, 9.5, 0.0], [0.0, 0.0, 26.951]], "sites_fractional": [["W", 0.1416, 0.6463, 0.0629], ["S", 0.8097, 0.312, 0.0054], ["S", 0.8076, 0.3136, 0.1212], ["W", 0.308, 0.9786, 0.0628], ["S", 0.9739, 0.6443, 0.0051], ["S", 0.9731, 0.6456, 0.1199], ["W", 0.1426, 0.1462, 0.064], ["S", 0.8091, 0.8152, 0.0051], ["S", 0.8088, 0.8122, 0.1209], ["W", 0.3091, 0.4802, 0.0634], ["S", 0.9763, 0.1476, 0.0076], ["S", 0.9756, 0.1463, 0.1221], ["W", 0.475, 0.8132, 0.0629], ["S", 0.1413, 0.4786, 0.0057], ["S", 0.1428, 0.4814, 0.1215], ["W", 0.4744, 0.3124, 0.0627], ["S", 0.1416, 0.9804, 0.0047], ["S", 0.1414, 0.9779, 0.1209], ["W", 0.6419, 0.6474, 0.0625], ["S", 0.3071, 0.3123, 0.0056], ["S", 0.31, 0.314, 0.1213], ["W", 0.8086, 0.9797, 0.0638], ["S", 0.4747, 0.6465, 0.005], ["S", 0.4762, 0.6473, 0.1208], ["W", 0.642, 0.1459, 0.0631], ["S", 0.3077, 0.8121, 0.0047], ["S", 0.3079, 0.8127, 0.1208], ["W", 0.8078, 0.4787, 0.0625], ["S", 0.4748, 0.1451, 0.0053], ["S", 0.475, 0.1464, 0.1206], ["W", 0.9748, 0.8125, 0.0625], ["S", 0.6408, 0.4797, 0.0046], ["S", 0.6416, 0.4802, 0.1201], ["W", 0.9754, 0.3134, 0.0643], ["S", 0.6435, 0.9802, 0.0052], ["S", 0.6413, 0.9797, 0.1212], ["Zr", 0.2832, 0.8826, 0.4238], ["Zr", 0.4684, 0.2526, 0.5059], ["Zr", 0.1545, 0.9206, 0.8598], ["Zr", 0.2302, 0.9483, 0.5376], ["O", 0.1859, 0.9591, 0.2976], ["O", 0.6537, 0.2429, 0.3632], ["O", 0.6151, 0.4759, 0.8044], ["O", 0.5468, 0.3243, 0.4387], ["Si", 0.3471, 0.0533, 0.7014], ["Si", 0.612, 0.7587, 0.6016], ["Si", 0.4895, 0.7603, 0.8102], ["O", 0.4521, 0.4047, 0.5414], ["O", 0.7632, 0.661, 0.9002], ["Zr", 0.701, 0.1932, 0.6975], ["O", 0.6905, 0.5113, 0.3685], ["O", 0.3007, 0.8483, 0.5962], ["O", 0.0195, 0.6859, 0.5632], ["Zr", 0.796, 0.437, 0.7819], ["Zr", 0.1092, 0.7521, 0.6282], ["O", 0.9271, 0.2968, 0.6927], ["O", 0.9954, 0.9186, 0.5103], ["O", 0.0364, 0.5792, 0.6744], ["O", 0.1919, 0.8364, 0.7926], ["Zr", 0.7723, 0.7765, 0.4847], ["O", 0.5845, 0.9856, 0.5334], ["O", 0.6978, 0.2279, 0.7822], ["O", 0.207, 0.5057, 0.3624], ["O", 0.4179, 0.1024, 0.5647], ["O", 0.916, 0.3867, 0.5607], ["O", 0.741, 0.8221, 0.559], ["Zr", 0.1931, 0.4502, 0.7918], ["O", 0.6063, 0.8651, 0.8486], ["O", 0.663, 0.3168, 0.5331], ["O", 0.4857, 0.0645, 0.6742], ["O", 0.9936, 0.957, 0.7452], ["Zr", 0.1046, 0.7406, 0.2905], ["O", 0.2321, 0.1448, 0.5166], ["Zr", 0.0084, 0.6084, 0.4922], ["O", 0.9534, 0.7904, 0.3274], ["O", 0.9295, 0.2521, 0.382], ["O", 0.8325, 0.4459, 0.4216], ["O", 0.1302, 0.0852, 0.8553], ["O", 0.5684, 0.6929, 0.7775], ["O", 0.9978, 0.1265, 0.558], ["Si", 0.3147, 0.6091, 0.3202], ["O", 0.2249, 0.2488, 0.2719], ["O", 0.7449, 0.9549, 0.4649], ["O", 0.5869, 0.8779, 0.6253], ["O", 0.9409, 0.1007, 0.9067], ["Zr", 0.8995, 0.0723, 0.4003], ["O", 0.3663, 0.99, 0.8541], ["O", 0.2078, 0.4974, 0.7118], ["Si", 0.535, 0.5333, 0.7678], ["O", 0.8448, 0.5175, 0.8529], ["O", 0.1169, 0.9447, 0.6014], ["O", 0.0298, 0.167, 0.4659], ["O", 0.477, 0.8421, 0.4465], ["O", 0.6976, 0.7139, 0.6404], ["Si", 0.0672, 0.0883, 0.5105], ["O", 0.5838, 0.6606, 0.4588], ["O", 0.2222, 0.4338, 0.5468], ["O", 0.9758, 0.5667, 0.3338], ["O", 0.0284, 0.0625, 0.3491], ["O", 0.0701, 0.6856, 0.2207], ["O", 0.1224, 0.3237, 0.8496], ["O", 0.5991, 0.2924, 0.9029], ["Zr", 0.5903, 0.7758, 0.4009], ["Zr", 0.7097, 0.0604, 0.8163], ["Zr", 0.9235, 0.9126, 0.6076], ["O", 0.3313, 0.6359, 0.8223], ["O", 0.9269, 0.0402, 0.6556], ["O", 0.8411, 0.6196, 0.7436], ["O", 0.6412, 0.116, 0.4452], ["Si", 0.9015, 0.6797, 0.8719], ["Zr", 0.3108, 0.3541, 0.6979], ["O", 0.761, 0.4736, 0.6135], ["Si", 0.3627, 0.9456, 0.7965], ["O", 0.3556, 0.0374, 0.4723], ["O", 0.7151, 0.3787, 0.7085], ["O", 0.6892, 0.9984, 0.3709], ["Zr", 0.0317, 0.3203, 0.5252], ["O", 0.2716, 0.7292, 0.3093], ["O", 0.7474, 0.167, 0.8781], ["Si", 0.0287, 0.1531, 0.8556], ["O", 0.1303, 0.2593, 0.7429], ["Si", 0.3697, 0.4646, 0.5723], ["O", 0.3188, 0.1801, 0.6894], ["Si", 0.7583, 0.3467, 0.581], ["O", 0.0072, 0.4705, 0.7671], ["Si", 0.0444, 0.4603, 0.7062], ["Si", 0.6047, 0.0869, 0.3848], ["O", 0.1397, 0.93, 0.3956], ["Zr", 0.0244, 0.8054, 0.7426], ["Zr", 0.7478, 0.572, 0.6717], ["Si", 0.0833, 0.9515, 0.3421], ["O", 0.432, 0.4583, 0.8935], ["O", 0.3266, 0.4017, 0.6285], ["O", 0.5444, 0.5001, 0.7094], ["Zr", 0.883, 0.6584, 0.3879], ["O", 0.367, 0.4308, 0.7754], ["O", 0.3956, 0.0744, 0.7599], ["O", 0.0806, 0.6711, 0.418], ["O", 0.0451, 0.76, 0.9054], ["O", 0.8085, 0.8228, 0.4047], ["O", 0.4671, 0.8853, 0.7814], ["O", 0.4396, 0.9858, 0.3748], ["O", 0.7015, 0.2065, 0.6182], ["O", 0.9585, 0.7883, 0.8243], ["O", 0.8643, 0.6624, 0.4686], ["O", 0.9406, 0.7643, 0.6636], ["O", 0.0484, 0.449, 0.4692], ["O", 0.9119, 0.101, 0.8098], ["Si", 0.6709, 0.3731, 0.3987], ["Zr", 0.5106, 0.001, 0.5986], ["Zr", 0.0214, 0.4602, 0.3882], ["O", 0.4713, 0.6804, 0.3447], ["O", 0.2027, 0.7821, 0.4947], ["Si", 0.6069, 0.9753, 0.4762], ["O", 0.3024, 0.5298, 0.2684], ["O", 0.2096, 0.8964, 0.6947], ["O", 0.4699, 0.634, 0.5786], ["O", 0.7362, 0.0498, 0.7357], ["Zr", 0.6086, 0.4691, 0.8822], ["Zr", 0.9416, 0.0999, 0.7254], ["H", 0.0783, 0.6101, 0.2063], ["H", 0.2902, 0.4353, 0.2691], ["H", 0.1525, 0.2097, 0.2972], ["H", 0.2622, 0.1855, 0.2719], ["H", 0.8677, 0.1261, 0.9099], ["H", 0.7111, 0.2271, 0.8899], ["H", 0.5246, 0.2102, 0.9189], ["H", 0.3333, 0.4287, 0.893]]}, "structure_after_r2scan": {"lattice_angstrom": [[10.97, 0.0, 0.0], [-5.485, 9.5, 0.0], [0.0, 0.0, 26.951]], "sites_fractional": [["W", 0.0873, 0.6492, 0.0626], ["S", 0.7554, 0.3151, 0.0046], ["S", 0.7522, 0.3152, 0.1211], ["W", 0.2533, 0.9817, 0.062], ["S", 0.92, 0.6475, 0.0048], ["S", 0.9199, 0.6487, 0.1206], ["W", 0.0868, 0.1488, 0.0623], ["S", 0.7546, 0.8175, 0.0036], ["S", 0.7526, 0.8138, 0.1202], ["W", 0.254, 0.4822, 0.0619], ["S", 0.9189, 0.1506, 0.0059], ["S", 0.9205, 0.1482, 0.1213], ["W", 0.4206, 0.8156, 0.0619], ["S", 0.0859, 0.4816, 0.0044], ["S", 0.0891, 0.4836, 0.1209], ["W", 0.4195, 0.315, 0.0611], ["S", 0.0867, 0.9822, 0.0037], ["S", 0.0867, 0.9817, 0.1203], ["W", 0.5872, 0.6491, 0.0612], ["S", 0.2517, 0.3147, 0.0033], ["S", 0.2545, 0.3156, 0.12], ["W", 0.753, 0.9818, 0.0628], ["S", 0.4197, 0.6489, 0.0033], ["S", 0.4213, 0.6488, 0.1199], ["W", 0.587, 0.1486, 0.0623], ["S", 0.2537, 0.815, 0.0039], ["S", 0.2548, 0.8164, 0.1203], ["W", 0.7536, 0.4816, 0.0623], ["S", 0.42, 0.1472, 0.0036], ["S", 0.4197, 0.1493, 0.1199], ["W", 0.9198, 0.8151, 0.062], ["S", 0.5883, 0.4816, 0.0028], ["S", 0.5856, 0.4819, 0.1194], ["W", 0.9203, 0.3162, 0.0636], ["S", 0.5876, 0.9824, 0.0038], ["S", 0.586, 0.9817, 0.1207], ["Zr", 0.2974, 0.8751, 0.4211], ["Zr", 0.4826, 0.2464, 0.5057], ["Zr", 0.1722, 0.9162, 0.8615], ["Zr", 0.2435, 0.9407, 0.536], ["O", 0.1996, 0.9567, 0.2971], ["O", 0.6779, 0.2475, 0.3643], ["O", 0.6315, 0.4795, 0.8058], ["O", 0.5603, 0.3197, 0.4387], ["Si", 0.3636, 0.0528, 0.7014], ["Si", 0.6286, 0.7562, 0.6023], ["Si", 0.5053, 0.7612, 0.8094], ["O", 0.4662, 0.3994, 0.5411], ["O", 0.7764, 0.6563, 0.8992], ["Zr", 0.7173, 0.1913, 0.6982], ["O", 0.708, 0.5137, 0.3706], ["O", 0.317, 0.8436, 0.5958], ["O", 0.0385, 0.6896, 0.5628], ["Zr", 0.8098, 0.4351, 0.7836], ["Zr", 0.1271, 0.7516, 0.6282], ["O", 0.9424, 0.2948, 0.6923], ["O", 0.0111, 0.9161, 0.5119], ["O", 0.0517, 0.5782, 0.6747], ["O", 0.211, 0.8378, 0.7934], ["Zr", 0.7875, 0.7744, 0.4858], ["O", 0.5974, 0.9791, 0.5335], ["O", 0.7149, 0.2255, 0.7826], ["O", 0.223, 0.5026, 0.3688], ["O", 0.4317, 0.0958, 0.5638], ["O", 0.9331, 0.3873, 0.5613], ["O", 0.7586, 0.8212, 0.56], ["Zr", 0.2086, 0.4494, 0.7918], ["O", 0.6224, 0.8651, 0.848], ["O", 0.6783, 0.3131, 0.5334], ["O", 0.5018, 0.0624, 0.6745], ["O", 0.0086, 0.9533, 0.7454], ["Zr", 0.1219, 0.7397, 0.2931], ["O", 0.2483, 0.1405, 0.5159], ["Zr", 0.0213, 0.6038, 0.4924], ["O", 0.9654, 0.7884, 0.3261], ["O", 0.9424, 0.2483, 0.3826], ["O", 0.8474, 0.4458, 0.4246], ["O", 0.1531, 0.0828, 0.8521], ["O", 0.5841, 0.694, 0.7763], ["O", 0.0173, 0.1263, 0.5587], ["Si", 0.3225, 0.6203, 0.3288], ["O", 0.1941, 0.2737, 0.27], ["O", 0.7591, 0.952, 0.4655], ["O", 0.6016, 0.8746, 0.6259], ["O", 0.9677, 0.0943, 0.9065], ["Zr", 0.9152, 0.0697, 0.401], ["O", 0.3865, 0.9937, 0.8541], ["O", 0.2219, 0.4936, 0.7119], ["Si", 0.5513, 0.534, 0.7681], ["O", 0.8657, 0.5142, 0.8535], ["O", 0.1361, 0.9439, 0.6018], ["O", 0.0435, 0.1622, 0.4665], ["O", 0.4933, 0.8413, 0.4451], ["O", 0.7129, 0.7101, 0.6411], ["Si", 0.084, 0.086, 0.5111], ["O", 0.6, 0.6602, 0.4592], ["O", 0.2391, 0.4337, 0.5463], ["O", 0.9872, 0.5642, 0.3352], ["O", 0.0445, 0.0623, 0.3492], ["O", 0.1091, 0.6833, 0.224], ["O", 0.1443, 0.3217, 0.8496], ["O", 0.6023, 0.2866, 0.897], ["Zr", 0.6082, 0.7746, 0.4009], ["Zr", 0.7304, 0.0614, 0.8176], ["Zr", 0.943, 0.9114, 0.6081], ["O", 0.3471, 0.6367, 0.8211], ["O", 0.9447, 0.0384, 0.6561], ["O", 0.8588, 0.6172, 0.744], ["O", 0.6597, 0.1164, 0.4464], ["Si", 0.9171, 0.6741, 0.8729], ["Zr", 0.3283, 0.3536, 0.6978], ["O", 0.778, 0.4721, 0.6136], ["Si", 0.3814, 0.9486, 0.7966], ["O", 0.3683, 0.0301, 0.4712], ["O", 0.7304, 0.3757, 0.7095], ["O", 0.7048, 0.9977, 0.3719], ["Zr", 0.0477, 0.3184, 0.5255], ["O", 0.2822, 0.7461, 0.3317], ["O", 0.7667, 0.166, 0.8796], ["Si", 0.0516, 0.1507, 0.8548], ["O", 0.1484, 0.2568, 0.7429], ["Si", 0.386, 0.4624, 0.5719], ["O", 0.3359, 0.1793, 0.6882], ["Si", 0.7742, 0.3442, 0.5814], ["O", 0.0213, 0.4672, 0.767], ["Si", 0.0589, 0.4582, 0.7062], ["Si", 0.6241, 0.0903, 0.3859], ["O", 0.1477, 0.9183, 0.3944], ["Zr", 0.0415, 0.8033, 0.7436], ["Zr", 0.7653, 0.5696, 0.6723], ["Si", 0.0966, 0.9495, 0.3411], ["O", 0.4364, 0.4615, 0.8896], ["O", 0.3426, 0.3998, 0.6282], ["O", 0.5625, 0.4986, 0.71], ["Zr", 0.902, 0.6609, 0.3884], ["O", 0.383, 0.4315, 0.7748], ["O", 0.412, 0.0764, 0.7599], ["O", 0.0899, 0.6647, 0.419], ["O", 0.0597, 0.7542, 0.9066], ["O", 0.8268, 0.8244, 0.4057], ["O", 0.484, 0.887, 0.7808], ["O", 0.459, 0.9954, 0.3761], ["O", 0.7171, 0.2045, 0.6185], ["O", 0.9768, 0.7838, 0.8253], ["O", 0.8796, 0.6623, 0.4697], ["O", 0.9575, 0.763, 0.6637], ["O", 0.0603, 0.443, 0.4695], ["O", 0.9323, 0.1015, 0.8101], ["Si", 0.688, 0.3745, 0.4], ["Zr", 0.5252, 0.9977, 0.5987], ["Zr", 0.0313, 0.4551, 0.3891], ["O", 0.4851, 0.6806, 0.345], ["O", 0.2187, 0.7759, 0.4932], ["Si", 0.6213, 0.9727, 0.4762], ["O", 0.2857, 0.5591, 0.2725], ["O", 0.2265, 0.8951, 0.6954], ["O", 0.4881, 0.6318, 0.5781], ["O", 0.7545, 0.0488, 0.7365], ["Zr", 0.6126, 0.4678, 0.8842], ["Zr", 0.9592, 0.0982, 0.7257], ["H", 0.1391, 0.6186, 0.213], ["H", 0.2617, 0.4605, 0.2692], ["H", 0.1406, 0.2199, 0.2986], ["H", 0.245, 0.2274, 0.2598], ["H", 0.895, 0.1187, 0.9125], ["H", 0.7366, 0.2297, 0.8926], ["H", 0.5225, 0.1919, 0.8959], ["H", 0.335, 0.4158, 0.8874]]}, "definitions": "The barrier for holes is the channel's valence edge less the insulator's, and that for electrons is the insulator's conduction edge less the channel's. By our own rule, the glass's valence edge passes over one filled level for every 20 anions, which in oxides usually puts it 0.2 to 0.7 eV under the highest, and with nitrogen can put it further. Its conduction edge passes over up to as many empty levels that are spread over fewer than ten atoms.", "run_times": ["r²SCAN and HSE06 on the channel in our DFT code, 2 runs (3 to 12 atoms): 22 to 28 s each on 16 vCPUs (AMD EPYC, Intel Xeon).", "melt, quench and vibrations of the glass with PET-MAD, 6 runs (105 atoms): 1,181 to 1,304 s each on 4 vCPUs (Intel Xeon).", "r²SCAN relaxation of the glass in our DFT code, 6 runs (105 atoms): 92 to 478 s each on 16 vCPUs (AMD EPYC, Intel Xeon).", "levels of the glass in our DFT code, once with HSE06 and twice with dielectric-dependent PBE0, 6 runs (105 atoms): 206 to 408 s each on 16 vCPUs (AMD EPYC, Intel Xeon).", "melt and quench of the film with PET-MAD, 16 runs (132 atoms): 2,262 to 4,418 s each on 4 vCPUs (AMD EPYC).", "relaxation of the sheet on the film with PET-MAD and D3, 16 runs (168 atoms): 488 to 730 s each on 4 vCPUs (AMD EPYC).", "r²SCAN+rVV10 relaxation of the stack in our DFT code, 16 runs (168 atoms): 62 to 149 s each on 16 vCPUs (AMD EPYC)."]}